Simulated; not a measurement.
{"material": "amorphous SiO₂/largely crystalline HfO₂ with an oxide layer of 50% Nb and 50% Sc", "family": "dipole layers between amorphous silica and largely crystalline hafnia", "design": {"dopant": "Sc", "codopant": "Nb", "share": 50}, "added_cations_1e14_per_cm2": {"Nb": 3.63, "Sc": 3.63}, "method": "Learned potentials made this structure. NEP89 quenched the two films, and PET-MAD relaxed them, and then, with every mass set to 25 u, melted the middle of the stack at 5000 K, held it at 3200 K for 4.5 ps, cooled it to 1400 K in 9 ps and then to 100 K, and relaxed it. r²SCAN at 500 eV (PAW, Γ point, dipole correction) then relaxed it for up to 12 steps, towards 0.12 eV/Å. Atoms tagged 0 stayed where the potentials put them, and those tagged 2 moved as one body. The undoped stacks' and crystalline oxides' values were calculated beforehand in the DFT code, with the same PAW files. A threshold shift is the vacuum step of a blank, which is the same stack with a layer of HfO₂, less this stack's.", "check_against_measurements": "This method missed its check: for six elements, differences between mean shifts were 0.32 V off, where 0.25 was allowed and predicting no change gives 0.44. That supports a large change's direction, and not its size. The other quantities are unchecked. No measured shift was compared for Nb. Measured with Sc alone, in other stacks: −0.05 V for a whole film of its oxide, with fixed charge taken out (Adachi et al., ECS Transactions 11(4), 157, 2007).", "limits": "There is no silicon channel, gate metal or fixed charge, and the layer was put at the interface by hand. The potentials have no explicit long-range electrostatics. PET-MAD's energies favour large dipoles more than r²SCAN's do, so it probably exaggerates differences between layers. The slab's free faces can set its gap. The melt's height is fixed by an assumed volume for each oxide, which the added thickness mostly repeats.", "note": "This is one small glass. Its step scatters from glass to glass by 0.6 to 1.2 V, depending on the layer, so only the mean of many is a prediction. A state's shares are as the DFT code divides it among the atoms, and another division would give other shares.", "zero_of_the_shifts": "The blank only adds HfO₂ to HfO₂, which should shift nothing, yet its vacuum step lies 0.26 ± 0.05 V from that of the stack with no layer, for an unknown cause. So the zero of these shifts is unsure by about that much, and those from the blank were mostly more negative than the measured ones. This layer's mean shift is negative from the blank and positive from the stack with no layer, so the calculation doesn't show which way it moves a threshold.", "threshold_shift_of_all_cells_V": {"mean": -0.1, "standard_error": 0.065, "cells": 128, "mean_from_the_stack_with_no_layer": 0.164}, "r2SCAN": {"vacuum_step_hafnia_less_silica_eV": -1.261, "slab_gap_eV": 3.615, "highest_filled_state_shares": {"O": 0.95, "Si": 0.0, "Hf": 0.03, "Sc": 0.01, "Nb": 0.01}, "lowest_empty_state_shares": {"O": 0.33, "Si": 0.0, "Hf": 0.05, "Sc": 0.03, "Nb": 0.59}, "threshold_shift_V": -0.298, "largest_force_left_eV_per_angstrom": 0.119, "dopants": {"Nb": {"effective_coordination_number": 4.53, "oxygen_bond_angstrom": 1.903, "share_of_its_oxygens_on_Si": 0.18, "share_of_its_oxygens_on_Hf": 0.59}, "Sc": {"effective_coordination_number": 5.38, "oxygen_bond_angstrom": 2.115, "share_of_its_oxygens_on_Si": 0.14, "share_of_its_oxygens_on_Hf": 0.71}}, "Si_O_Si_bridges": 44, "oxygens_on_one_Si": 8, "O_O_bonds": 0}, "structure_from_the_learned_potentials": {"cell_angstrom": [10.5, 10.5, 29.0], "elements": "O O Si O O O O Si Si O O Si O O O Si O O Si Si Si O O Si O O O Si O O Si Si O O O O O Si Si O O O Si Si O O Si O O Si O O O O O O O O O Si O Si Si O O O O Si Si O O Si O Hf O Hf O Hf Hf O O Hf Hf O O O O Hf O O O O O O O Hf O Hf O Hf O Hf O O Hf O O Hf O O O Hf O Hf O O O O O Hf O O O Hf O O O O Hf Hf O Hf Hf Hf O O O Hf O O O O O Hf Sc Nb Sc O O O O O O Nb Nb O Sc Sc O O Nb O O O O O O O", "tags": "011101000101001110010010000011001100010010101110111010100001101011110111112211121121222211222112111112122111222222221111121112121221121222211222111111111111111111111111", "positions_angstrom": [[2.293, 9.936, 7.025], [7.933, 0.568, 9.672], [4.789, 10.498, 11.873], [5.239, 6.663, 10.468], [10.026, 10.475, 7.23], [9.168, 8.785, 10.237], [7.614, 9.796, 5.921], [3.198, 8.731, 6.431], [0.568, 2.601, 8.498], [3.064, 3.355, 13.329], [9.346, 1.275, 5.133], [1.523, 3.153, 13.881], [1.461, 1.271, 8.506], [9.196, 4.045, 5.265], [5.513, 3.009, 12.141], [6.438, 5.907, 9.621], [5.896, 0.058, 13.074], [6.15, 9.936, 8.077], [1.002, 10.329, 7.924], [6.916, 3.668, 11.632], [3.392, 6.002, 7.307], [3.493, 7.612, 7.583], [1.225, 1.802, 14.905], [0.441, 7.893, 5.63], [5.853, 1.203, 6.115], [0.282, 7.858, 7.272], [1.754, 5.787, 7.373], [6.083, 5.442, 6.572], [5.394, 0.409, 10.449], [3.653, 1.132, 12.142], [0.398, 6.431, 8.082], [9.341, 2.633, 6.054], [6.588, 4.387, 10.182], [3.468, 3.424, 10.66], [2.081, 8.043, 5.358], [0.166, 2.857, 6.956], [4.703, 9.292, 5.949], [2.846, 4.464, 9.61], [6.062, 10.117, 6.46], [10.09, 9.16, 5.049], [2.52, 5.887, 10.41], [6.029, 2.026, 8.576], [5.385, 7.784, 11.659], [9.2, 10.286, 5.825], [0.959, 9.504, 9.304], [1.448, 3.824, 9.091], [0.072, 9.427, 10.624], [9.614, 5.577, 7.487], [10.332, 9.386, 13.627], [3.922, 2.751, 12.064], [9.785, 2.448, 9.467], [6.267, 6.156, 8.015], [5.654, 7.124, 13.105], [4.55, 5.86, 6.106], [0.487, 2.708, 12.751], [10.116, 6.56, 5.118], [7.469, 5.895, 5.799], [5.995, 3.833, 6.576], [8.076, 2.392, 7.034], [6.38, 0.573, 9.222], [4.24, 8.954, 11.767], [9.087, 5.544, 5.91], [8.945, 1.531, 10.472], [3.85, 4.76, 8.276], [0.966, 8.291, 11.463], [6.715, 8.629, 11.185], [7.848, 6.613, 9.965], [1.181, 6.643, 10.969], [6.465, 2.39, 7.058], [8.049, 2.47, 11.44], [0.241, 6.569, 9.648], [8.108, 7.844, 10.954], [6.439, 7.058, 20.136], [8.075, 0.544, 19.828], [4.679, 0.503, 21.941], [8.171, 1.765, 23.52], [9.389, 2.954, 16.197], [1.086, 5.817, 19.658], [3.075, 3.196, 18.629], [6.417, 2.916, 23.949], [3.117, 2.991, 16.629], [2.902, 8.582, 18.392], [9.917, 4.351, 22.418], [3.006, 1.749, 20.063], [4.678, 5.753, 21.936], [9.924, 0.475, 23.895], [1.168, 0.509, 21.937], [4.673, 7.013, 23.518], [8.466, 1.157, 14.246], [1.468, 4.61, 17.861], [9.927, 8.166, 23.947], [8.174, 8.481, 22.134], [4.676, 8.48, 22.129], [6.44, 9.773, 20.29], [4.731, 4.484, 18.368], [4.672, 1.765, 23.52], [3.669, 5.549, 15.757], [4.765, 5.988, 19.714], [8.198, 9.724, 18.347], [4.865, 7.179, 15.914], [6.351, 1.732, 20.323], [1.169, 1.766, 23.519], [5.212, 7.105, 17.865], [1.168, 3.233, 22.128], [1.17, 7.016, 23.514], [2.9, 9.772, 20.286], [8.254, 7.169, 18.249], [7.414, 6.32, 13.91], [6.428, 0.475, 23.892], [4.671, 3.227, 22.126], [2.92, 5.723, 23.88], [9.924, 9.603, 22.421], [8.167, 5.759, 21.937], [2.92, 4.346, 22.415], [8.168, 3.232, 22.13], [1.163, 5.756, 21.934], [4.88, 2.001, 18.394], [2.824, 4.576, 20.231], [2.981, 7.774, 16.589], [0.845, 2.918, 16.59], [4.641, 9.619, 18.374], [2.921, 8.163, 23.946], [9.899, 4.71, 20.149], [4.685, 0.532, 19.834], [10.035, 7.263, 20.145], [6.422, 5.724, 23.893], [1.208, 9.675, 18.314], [6.421, 8.165, 23.951], [1.789, 6.113, 16.231], [6.427, 9.599, 22.423], [8.179, 0.508, 21.939], [1.312, 0.561, 19.787], [8.342, 6.092, 19.899], [6.42, 4.35, 22.42], [6.638, 4.544, 20.149], [9.919, 2.917, 23.947], [2.921, 0.474, 23.888], [8.173, 7.013, 23.522], [2.92, 2.915, 23.945], [2.999, 7.022, 19.638], [9.946, 10.216, 20.242], [1.173, 8.483, 22.124], [9.918, 5.725, 23.89], [2.924, 9.599, 22.421], [4.961, 3.956, 16.052], [10.437, 7.506, 13.552], [9.88, 8.478, 18.558], [1.369, 7.242, 14.676], [6.223, 5.758, 15.44], [6.828, 0.64, 16.241], [8.2, 2.233, 18.774], [8.614, 7.371, 12.405], [6.251, 2.985, 14.742], [6.448, 9.929, 14.784], [7.674, 2.25, 15.619], [1.122, 2.028, 18.389], [6.587, 8.453, 18.664], [10.292, 0.926, 13.517], [0.872, 7.046, 17.929], [1.225, 4.338, 15.029], [6.473, 3.06, 18.897], [0.634, 6.038, 12.331], [9.296, 6.542, 14.67], [6.768, 3.483, 17.073], [10.069, 0.446, 11.237], [7.377, 8.389, 14.874], [4.895, 9.176, 15.363], [7.44, 4.736, 12.715]]}, "structure_after_r2SCAN": {"cell_angstrom": [10.5, 10.5, 29.0], "elements": "O O Si O O O O Si Si O O Si O O O Si O O Si Si Si O O Si O O O Si O O Si Si O O O O O Si Si O O O Si Si O O Si O O Si O O O O O O O O O Si O Si Si O O O O Si Si O O Si O Hf O Hf O Hf Hf O O Hf Hf O O O O Hf O O O O O O O Hf O Hf O Hf O Hf O O Hf O O Hf O O O Hf O Hf O O O O O Hf O O O Hf O O O O Hf Hf O Hf Hf Hf O O O Hf O O O O O Hf Sc Nb Sc O O O O O O Nb Nb O Sc Sc O O Nb O O O O O O O", "tags": "011101000101001110010010000011001100010010101110111010100001101011110111112211121121222211222112111112122111222222221111121112121221121222211222111111111111111111111111", "positions_angstrom": [[2.293, 9.936, 7.025], [7.989, 0.534, 9.624], [4.86, 10.387, 11.871], [5.305, 6.542, 10.54], [10.026, 10.475, 7.23], [9.199, 8.716, 10.258], [7.614, 9.796, 5.921], [3.198, 8.731, 6.431], [0.568, 2.601, 8.498], [3.133, 3.324, 13.112], [9.346, 1.275, 5.133], [1.682, 2.995, 13.774], [1.461, 1.271, 8.506], [9.196, 4.045, 5.265], [5.58, 2.936, 12.06], [6.483, 5.845, 9.614], [5.938, -0.041, 13.09], [6.15, 9.936, 8.077], [1.002, 10.329, 7.924], [6.977, 3.592, 11.55], [3.392, 6.002, 7.307], [3.493, 7.612, 7.583], [1.64, 1.582, 14.719], [0.441, 7.893, 5.63], [5.853, 1.203, 6.115], [0.282, 7.858, 7.272], [1.754, 5.787, 7.373], [6.083, 5.442, 6.572], [5.503, 0.299, 10.464], [3.721, 1.036, 12.064], [0.398, 6.431, 8.082], [9.341, 2.633, 6.054], [6.657, 4.299, 10.09], [3.553, 3.287, 10.501], [2.081, 8.043, 5.358], [0.166, 2.857, 6.956], [4.703, 9.292, 5.949], [2.871, 4.41, 9.585], [6.062, 10.117, 6.46], [10.09, 9.16, 5.049], [2.578, 5.818, 10.414], [6.029, 2.026, 8.576], [5.433, 7.647, 11.748], [9.2, 10.286, 5.825], [0.97, 9.474, 9.285], [1.446, 3.821, 9.088], [0.112, 9.351, 10.614], [9.614, 5.577, 7.487], [10.563, 9.217, 13.701], [4.004, 2.652, 11.92], [9.815, 2.411, 9.488], [6.267, 6.156, 8.015], [5.664, 6.987, 13.216], [4.55, 5.86, 6.106], [0.513, 2.59, 12.767], [10.116, 6.56, 5.118], [7.469, 5.895, 5.799], [5.995, 3.833, 6.576], [8.076, 2.392, 7.034], [6.424, 0.568, 9.209], [4.304, 8.839, 11.783], [9.087, 5.544, 5.91], [8.998, 1.457, 10.479], [3.85, 4.76, 8.276], [1.04, 8.219, 11.429], [6.78, 8.481, 11.32], [7.893, 6.542, 9.982], [1.239, 6.58, 10.95], [6.465, 2.39, 7.058], [8.095, 2.39, 11.434], [0.277, 6.523, 9.651], [8.178, 7.746, 10.996], [6.958, 6.728, 19.935], [8.637, 0.204, 19.682], [5.251, 0.156, 21.803], [8.743, 1.418, 23.382], [9.863, 2.409, 16.042], [1.61, 5.487, 19.54], [3.588, 2.875, 18.507], [6.989, 2.569, 23.81], [3.575, 2.688, 16.494], [3.585, 8.274, 18.27], [10.489, 4.003, 22.279], [3.546, 1.414, 19.927], [5.251, 5.405, 21.797], [10.496, 0.127, 23.756], [1.74, 0.161, 21.798], [5.245, 6.665, 23.379], [8.625, 0.803, 14.11], [1.966, 4.251, 17.776], [10.499, 7.818, 23.809], [8.747, 8.134, 21.995], [5.248, 8.132, 21.99], [7.017, 9.432, 20.139], [5.215, 4.223, 18.178], [5.244, 1.418, 23.382], [4.043, 5.309, 15.576], [5.27, 5.675, 19.562], [8.757, 9.424, 18.174], [5.172, 7.012, 15.674], [6.924, 1.406, 20.199], [1.741, 1.418, 23.38], [5.553, 6.932, 17.704], [1.74, 2.885, 21.989], [1.742, 6.668, 23.375], [3.509, 9.433, 20.152], [8.802, 6.852, 18.116], [7.604, 6.163, 13.889], [7.0, 0.127, 23.753], [5.243, 2.879, 21.987], [3.493, 5.376, 23.741], [10.496, 9.255, 22.282], [8.739, 5.411, 21.798], [3.492, 3.998, 22.276], [8.741, 2.884, 21.991], [1.735, 5.409, 21.795], [5.421, 1.749, 18.293], [3.391, 4.248, 20.1], [3.326, 7.489, 16.467], [1.34, 2.562, 16.499], [5.242, 9.408, 18.216], [3.493, 7.816, 23.807], [10.437, 4.373, 20.017], [5.257, 0.247, 19.713], [10.548, 6.947, 20.061], [6.994, 5.376, 23.755], [1.815, 9.283, 18.21], [6.993, 7.817, 23.812], [2.166, 5.811, 16.142], [6.999, 9.251, 22.284], [8.751, 0.16, 21.8], [1.882, 0.184, 19.648], [8.89, 5.784, 19.768], [6.992, 4.002, 22.281], [7.158, 4.219, 20.019], [10.491, 2.569, 23.809], [3.493, 0.126, 23.749], [8.745, 6.665, 23.383], [3.492, 2.567, 23.807], [3.503, 6.703, 19.509], [10.507, 9.856, 20.095], [1.746, 8.135, 21.985], [10.49, 5.377, 23.751], [3.496, 9.251, 22.282], [5.408, 3.784, 15.988], [10.611, 7.344, 13.591], [10.439, 8.161, 18.449], [1.552, 6.976, 14.661], [6.537, 5.486, 15.41], [7.056, 0.414, 16.197], [8.752, 1.913, 18.649], [8.755, 7.302, 12.432], [6.673, 2.771, 14.654], [6.488, 9.767, 14.786], [8.048, 1.942, 15.527], [1.65, 1.648, 18.266], [7.14, 8.129, 18.461], [10.502, 0.745, 13.524], [1.257, 6.634, 17.828], [1.472, 4.102, 15.003], [7.036, 2.749, 18.771], [0.711, 5.933, 12.299], [9.43, 6.408, 14.691], [7.319, 3.245, 16.975], [10.116, 0.362, 11.242], [7.226, 8.074, 15.031], [4.905, 9.141, 15.318], [7.512, 4.693, 12.586]]}, "run_times": ["melt and quench of 2 cells with the learned potential PET-MAD, 64 runs (168 atoms): 2,104 to 5,550 s each on 4 vCPUs (AMD EPYC, Intel Xeon).", "r²SCAN relaxation, 128 runs (168 atoms): 101 to 1,248 s each on 16 vCPUs (AMD EPYC, Intel Xeon).", "HSE06 single point, 4 runs (168 atoms): 422 to 907 s each on 16 vCPUs (AMD EPYC, Intel Xeon)."]}